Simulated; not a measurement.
{"formula": "NaFeAs", "space_group": "P4/nmm", "property": "a calculation that gave no result", "of": {"calculation": "the electrons' response", "settings": {"functional": "hse06"}}, "method": {"name": "the electrons' response in HSE06, for the crystal as relaxed in r²SCAN", "program": "dft"}, "notes": ["The remaining notes are on the crystal's structure and ground state.", "In square sheets of Fe in tetrahedra, r²SCAN gives moments that are too large, and often a gap. Real crystals with such sheets are mostly metals, with smaller moments or, as in FeSe and LiFeAs, no magnetic order.", "r²SCAN can choose the wrong magnetic order, or give one to a crystal that really has none."], "caution": "The crystal's structure or ground state is in some doubt; see the notes after the results.", "structure": {"origin_choice": 2, "cell": {"a": 4.044, "c": 6.919}, "sites": [["Na", "2c", 0.25, 0.25, 0.3514], ["Fe", "2a", 0.75, 0.25, 0], ["As", "2c", 0.25, 0.25, 0.7939]], "relaxed_in": "r²SCAN", "starting_structure": "a calculated one from the Materials Project"}, "ground_state": {"method": "r²SCAN", "program": "dft", "energy_above_hull_meV_per_atom": 0, "magnetic_order": "antiferromagnetic"}, "notes_on_the_results": {"notes": ["The electrons, or their response, did not reach self-consistency.", "The remaining notes are on the crystal's structure and ground state.", "Learned potentials relaxed some other structures of this formula and put them higher, and DFT didn't calculate them, so one may still be lower.", "In its magnetic order, a distortion strains the crystal by up to 1.6%, which is averaged out in the structure that is given."]}, "run_times": {"this_calculation": ["HSE06 single point (12 atoms, 32 k-points, spin-polarised): 23 s on 16 vCPUs (AMD EPYC).", "HSE06 DFPT permittivity and Born charges with their ground state, stopped by an error, 2 runs (12 atoms, 32 k-points, spin-polarised): 5.8 to 6.6 min each on 32 vCPUs (AMD EPYC).", "Together these used 6.7 vCPU-hours."]}}